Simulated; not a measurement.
{"formula": "Rb2Na(CO3)2", "space_group": "R-3m", "property": "optical response and colour of a metal", "method": {"name": "r²SCAN", "program": "dft", "known_error": "In our tests on 21 metals, its reflectance near 633 nm missed the measured one by 4 percentage points in the median, but by 19 to 28 in copper, TiN and AuAl₂, and in an earlier test by 38 in VN."}, "notes": ["The spectrum is that of independent particles, without local fields or spin–orbit coupling. The free electrons' damping isn't calculated, but taken as 0.1 eV. The transitions between bands are smeared by 0.1 eV, and their lifetimes, which would smooth peaks and dips, are left out.", "A reflectance is a flat surface's at normal incidence, and the colour is that of its mirror reflection in daylight. They and ε are means over polarisations. The film is free-standing and has that mean ε, and the sunlight is AM1.5G. The sphere is far smaller than the wavelength, and a value for a range is a mean over photon energy. The dip is the lowest clear local minimum from 390 to 750 nm, and its place is only rough.", "These are the figures of the magnetic order that is given, and can change much with that order. The plasma energy and colour can be far off if the moments are false.", "The lowest plasmon is taken as the first energy at which ε₁ rises through zero with an ε₂ under 2, or under 5 if that zero is sharp. The strongest peak of energy loss can lie far higher.", "The remaining notes are on the crystal's structure and ground state.", "r²SCAN can give a metal moments that are too large, or that the real one lacks, and can choose the wrong order."], "caution": "The crystal's structure or ground state is in some doubt; see the notes after the results.", "values": {"unscreened_plasma_energy_of_free_electrons_eV": 0.77, "least_unscreened_plasma_energy_over_polarisations_eV": 0.41, "polarisation_of_plasmon_and_onset": "across c", "lowest_plasmon_eV": 0.48, "interband_onset_eV": 1.32, "width_of_clear_window_above_plasmon_eV": 0.84, "reflectance_percent": {"450 nm": 3, "550 nm": 1, "633 nm": 13, "650 nm": 12}, "permittivity_at_633_nm": {"ε1": 1.1, "ε2": 1.8}, "dip_in_reflectance": {"wavelength_nm": 560, "reflectance_percent": 1}, "interband_ε2": {"0.5 eV": 0.0, "0.75 eV": 0.0, "1 eV": 0.0, "1.25 eV": 0.32, "1.5 eV": 2.6, "2 eV": 1.5, "3 eV": 0.0, "5 eV": 0.0}, "colour_CIELAB": {"L*": 25, "a*": 32, "b*": 7, "C*": 33}, "sunlight_absorbed_by_an_opaque_piece_percent": 92, "daylight_through_a_10_nm_film_percent": 97, "width_of_hyperbolic_range_eV": 0.08, "absorption_of_a_small_sphere_in_water_um2_per_um3": {"400 to 700 nm": 3.5, "700 to 1350 nm": 3.8}, "mean_interband_ε2_from_800_to_2500_nm": 0.48}, "structure": {"cell": {"a": 5.631, "c": 17.622}, "sites": [["Rb", "6c", 0, 0, 0.2155], ["Na", "3a", 0, 0, 0], ["C", "6c", 0, 0, 0.4104], ["O", "18h", 0.1313, 0.8687, 0.5896]], "relaxed_in": "r²SCAN", "starting_structure": "a calculated one from the Alexandria database"}, "ground_state": {"method": "r²SCAN", "program": "dft", "energy_above_hull_meV_per_atom": 15, "magnetic_order": "ferromagnetic", "kind_of_order_is_decided_in_this_method": false}, "notes_on_the_results": {"notes": ["The free electrons' plasma energy is 0.77 eV (0.9 across c and 0.4 along c). The plasmon is given for light polarised across c, where the crystal conducts best. With the transitions between bands, the lowest plasmon lies at 0.48 eV, where that polarisation's ε₁ rises through zero and ε₂, with the free electrons' part, is 0.69. By axis, the lowest plasmons are: 0.48 eV across c and 0.31 eV along c.", "Up to 8 eV, the mean ε₂ of the transitions between bands has local peaks of 2.5 at 1.6 eV and 1.2 at 6.0 eV. For light polarised across c, the ε₂ of the transitions between bands first reaches 1 at 1.32 eV. It stays under 1 from the plasmon up to 1.32 eV, which is a clear window of 0.84 eV.", "At 633 nm, by axis, ε is 0.65 + 2.7i across c and 2.0 + 0.07i along c. Depending on the polarisation, it reflects 18% across c and 3% along c, a contrast of 15 points.", "Between 0.5 and 5 eV, a small sphere of it in water absorbs with its most prominent peak at 2.00 eV, where its cross-section for each volume is 17 μm² per μm³ and ε is 0.13 + 2.2i for the polarisation that absorbs most. The sphere's plasmon needs ε₁ near −3.5 and a small ε₂.", "From 0.34 eV to 0.42 eV the crystal is hyperbolic: ε₁ is negative for one polarisation and positive for another, and in both larger in size than ε₂. The loss matters least at 0.36 eV, where ε is −2.8 + 1.6i across c and 0.62 + 0.34i along c. Its lower end is set by the positive ε₁, and just beyond it ε is 0.30 + 0.44i along c. Its upper end is set by the negative ε₁, and just beyond it ε is −0.93 + 0.96i across c.", "The remaining notes are on the crystal's structure and ground state.", "The magnetic order is undecided, since a rougher run with opposed spins, which are slight within the atomic spheres, ended near or below parallel spins and wasn't followed up.", "The ground state's Fermi level lies about 0.1 eV above a gap of about 0.4 eV, with 1 electron between them for every 11 atoms, and about 0.3 eV below a gap of about 5.2 eV, with 1 hole between them for every 11 atoms. The crystal's carriers and moments are those of holes in its anions' p bands. A functional without exact exchange spreads such holes too far, and so can a hybrid on the same symmetric structure. A real crystal would probably trap them, on single anions or in bonds between two, and not be a magnetic metal."]}, "run_times": {"this_property": ["r²SCAN single point with independent-particle optics (11 atoms, 675 k-points, 86 bands, k·p interpolation between the k-points, spin-polarised): 82 s on 16 vCPUs (Intel Xeon)."]}}